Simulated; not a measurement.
{"formula": "Ag2In8Sn", "space_group": "P-1", "property": "Bader charges", "method": {"name": "r²SCAN, with Bader's analysis of the density", "program": "our DFT code", "known_error": "In our tests on over 100 crystals, our DFT code's and VASP's mean charges of an element differed by 0.01 e in the median, and by about 0.3 e at most, in perchlorates, where our DFT code's match a calculation with all the electrons."}, "notes": ["Sites are numbered by element in the order of the structure's list, and are given only where an element's atoms differ by 0.05 e or more.", "A Bader charge is not an oxidation state: in a salt it's usually smaller, and in an alloy it also counts how the atoms share the space.", "Our own script averages the atoms' charges, and gives any maximum of the density on a bond between two like atoms of a non-metal or metalloid to those atoms.", "Electrons between the atoms, as in an electride, count as an atom's unless the density has a maximum there.", "The values leave out spin–orbit coupling.", "The remaining notes are on the crystal's structure and ground state.", "r²SCAN puts grey tin, the reference for Sn, about 0.1 eV per atom too far below white tin, the metal (against the real difference in Mehl et al., arXiv:2010.07168). So a metal's formation energy can be about 0.1 eV too high for each Sn atom, as our fit to measured intermetallics also finds, with a wide scatter. That changes its energy above the hull only where elemental Sn is a competing phase."], "caution": "The crystal's structure or ground state is in some doubt; see the notes after the results.", "values": {"mean_charges_e": {"Ag": -0.43, "In": 0.13, "Sn": -0.15}, "charges_of_unlike_sites_e": {"In1": 0.09, "In2": 0.18, "In3": 0.14, "In4": 0.09}, "mean_basin_volumes_Å3": {"Ag": 21.1, "In": 25.6, "Sn": 29.4}}, "structure": {"cell": {"a": 3.296, "b": 6.861, "c": 12.535, "alpha": 80.21, "beta": 81.46, "gamma": 89.04}, "sites": [["Ag", "2i", 0.3525, 0.4044, 0.3282], ["In", "2i", 0.1349, 0.9409, 0.6803], ["In", "2i", 0.091, 0.2943, 0.7928], ["In", "2i", 0.2619, 0.7112, 0.4692], ["In", "2i", 0.4532, 0.3336, 0.0982], ["Sn", "1a", 0, 0, 0]], "relaxed_in": "r²SCAN", "starting_structure": "a calculated one from the Alexandria database"}, "ground_state": {"method": "r²SCAN", "program": "our DFT code", "energy_above_hull_meV_per_atom": 57, "magnetic_order": "none"}, "notes_on_the_results": {"notes": ["The remaining notes are on the crystal's structure and ground state.", "The crystal's relaxation moved far from the starting structure."]}, "run_times": {"this_property": ["Our DFT code, r²SCAN single point with Bader charges (11 atoms, 360 k-points): 72 s on 16 vCPUs (Intel Xeon)."]}}